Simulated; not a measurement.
{"formula": "MgIn2S4", "space_group": "Imma", "property": "the elastic constants, and the bulk, shear and Young's moduli, in a hybrid", "method": {"name": "small strains in a hybrid, starting from the crystal as relaxed in r²SCANh", "program": "dft", "run_in": "r²SCANh", "as_run": ["The DFT code strained the relaxed crystal in r²SCANh. Its stresses are corrected for a coarse k-mesh by runs of r²SCAN."], "by_quantity": ["elastic constant C₁₁, elastic constant C₁₂, elastic constant C₁₃, elastic constant C₃₃, elastic constant C₄₄, elastic constant C₆₆: r²SCANh; in the model cell's axes, which needn't be the real crystal's"], "in_general": "The crystal is strained slightly along each independent direction, in the hybrid that relaxed it and its own magnetic order. Each cell's atoms are relaxed on a coarse k-mesh, and r²SCAN's change of stress on a fine one corrects for that, except in a magnetic or correlated insulator, or where a strain nearly closes r²SCAN's gap. The moduli are Hill's means at 0 K. The DFT code relaxes the crystal and each strained cell's atoms, and gives the stresses. Our own scripts combine them and fit the constants.", "caveats": ["The real crystal is a cubic spinel that is mostly inverse, with Mg and In mixed on the octahedral sites. This is an ordered model of the wholly inverse one, in Imma, whose a and b axes lie at 45° to the cube's."]}, "notes": ["The DFT code strained the relaxed crystal in r²SCANh. Its stresses are corrected for a coarse k-mesh by runs of r²SCAN."], "values": {"bulk_modulus_in_GPa": 77, "shear_modulus_in_GPa": 30, "Young's_modulus_in_GPa": 80}, "structure": {"cell": {"a": 7.645, "b": 7.56, "c": 10.702}, "sites": [["Mg", "4a", 0, 0, 0], ["In", "4c", 0.25, 0.25, 0.25], ["In", "4e", 0, 0.25, 0.6152], ["S", "8h", 0, 0.0122, 0.242], ["S", "8i", 0.2287, 0.25, 0.0084]], "relaxed_in": "r²SCANh", "starting_structure": "a guess, made by putting its elements into the structure of NiFe2O4 from the Materials Project"}, "notes_on_the_results": {"notes": ["Elastic constants in GPa (atoms relaxed under strains of about 1%, x along a and y in the plane of a and b): C₁₁ = 133, C₁₂ = 38.6, C₁₃ = 66.2, C₂₂ = 122, C₂₃ = 65.0, C₃₃ = 99.9, C₄₄ = 43.4, C₅₅ = 45.6, C₆₆ = 16.8.", "A polycrystal, by Hill's mean: bulk modulus 77.1 GPa, shear modulus 30.2 GPa, Young's modulus 80.2 GPa, Poisson's ratio 0.33.", "Held at r²SCANh's lattice and not its own, and with its atoms relaxed, r²SCAN gives a bulk modulus of 76.9 GPa and a shear modulus of 29.2 GPa."]}, "run_times": {"this_calculation": ["r²SCAN relaxation in a fixed cell for the elastic constants, 7 runs (14 atoms, 72 k-points): from 8 s to 16 s (both of those: 4 steps) on 16 vCPUs, summing to 78 s.", "r²SCANh relaxation in a fixed cell for the elastic constants, 6 runs (14 atoms, 16 k-points): from 11 s (2 steps) to 22 s (3 steps) on 16 vCPUs (AMD EPYC), summing to 1.7 min.", "r²SCAN single point for the elastic constants, 12 runs (14 atoms): from 4 s (16 k-points) to 9 s (72 k-points) on 4 vCPUs (AMD EPYC), summing to 80 s.", "Together these used 53 vCPU-minutes."]}}